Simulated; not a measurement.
{"formula": "BaPdSeO6", "space_group": "P312", "property": "spin–orbit splittings at the band edges", "method": {"name": "r²SCAN with spin–orbit coupling", "program": "dft", "known_error": "In our tests on 11 semiconductors with no atom heavier than tellurium, r²SCAN's split-off energies were typically 5% under the measured ones (in Carrier and Wei, arXiv:cond-mat/0403409), while its gaps are usually too narrow, and its spin splittings have had only one test against measurement (Sakano et al., arXiv:1205.3005)."}, "notes": ["The bands, and so the gap, were made self-consistent with spin–orbit coupling, with no atom moved.", "Coordinates of k are in the reciprocal axes of the conventional cell.", "The remaining notes are on the crystal's structure and ground state.", "In our tests on compounds of Rh, Ir, Pd, Pt or Au with oxygen or a halogen, the gap in r²SCAN was typically 30 to 50% narrower than HSE06's, which may itself be too wide."], "structure": {"cell": {"a": 5.055, "c": 5.807}, "sites": [["Ba", "1a", 0, 0, 0], ["Pd", "1d", "1/3", "2/3", 0.5], ["Se", "1f", "2/3", "1/3", 0.5], ["O", "6l", 0.3886, 0.0277, 0.6796]], "relaxed_in": "r²SCAN", "starting_structure": "a calculated one from the Alexandria database"}, "values": {"r²SCAN_gap_without_the_coupling_eV": 1.94, "r²SCAN_gap_with_the_coupling_eV": 1.89, "valence_top_at": "near k = (0.33, 0.33, 0.04)", "conduction_bottom_at": "near k = (0.33, 0.33, 0.04)", "valence_spin_splitting_meV": 92, "conduction_spin_splitting_meV": 24}, "ground_state": {"method": "r²SCAN", "program": "dft", "energy_above_hull_meV_per_atom": 113, "magnetic_order": "none"}, "notes_on_the_results": {"notes": ["Without the coupling, neither edge is a threefold level that lies clear of the other bands, so no split-off energy is given.", "Spins at the valence edge: the band's two branches lie 92 meV apart, with their spins along [0 0 1]. The edge is a valley away from the k-points at which time reversal makes them meet, so it has no linear coefficient. Of such points the band comes nearest to the edge at M, 169 meV lower, near which its branches part by 2αk, with α of 0.24 eV Å along [0 1 0] and next to nothing across it.", "Spins at the conduction edge: the band's two branches lie 24 meV apart, with their spins along [0 0 1]. The edge is a valley away from the k-points at which time reversal makes them meet, so it has no linear coefficient. Of such points the band comes nearest to the edge at L, 239 meV higher, near which its branches part by 2αk, with α of 0.11 eV Å along [0 3 −1] and next to nothing across it."]}, "run_times": {"this_property": ["r²SCAN+SOC single point with band energies (9 atoms, 81 k-points, with a search for the band edges over many further k-points): 16 s on 16 vCPUs (AMD EPYC)."]}}